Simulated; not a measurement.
{"formula": "C2H6ClNO4S2", "space_group": "P2_1/c", "property": "band gap", "method": {"name": "HSE06, without phonons or spin–orbit coupling, but for the values that name the coupling", "program": "dft", "known_error": "In our tests on crystals of molecules or rare-gas atoms, HSE06's gap was 2 to 4.6 eV narrower than our G₀W₀'s and 3.8 narrower than one measured band gap, though 0.3 above one edge of absorption."}, "notes": ["Coordinates of k are in the reciprocal axes of the conventional cell."], "values": {"band_gap_eV": 5.41, "gap_type": "direct", "valence_top_at": "zone-boundary point k = (0.5, 0, 0)", "conduction_bottom_at": "zone-boundary point k = (0.5, 0, 0)", "least_direct_gap_eV": 5.41, "band_gap_with_spin_orbit_eV": 5.41}, "structure": {"cell": {"a": 7.655, "b": 10.019, "c": 11.675, "beta": 127.56}, "sites": [["C", "4e", 0.0195, 0.124, 0.3228], ["C", "4e", 0.371, 0.0284, 0.1098], ["H", "4e", 0.0334, 0.5271, 0.2304], ["H", "4e", 0.1189, 0.6911, 0.217], ["H", "4e", 0.1227, 0.116, 0.44], ["H", "4e", 0.2222, 0.0868, 0.0381], ["H", "4e", 0.379, 0.5556, 0.5539], ["H", "4e", 0.5183, 0.0897, 0.161], ["O", "4e", 0.0471, 0.2072, 0.1219], ["O", "4e", 0.1454, 0.588, 0.6834], ["O", "4e", 0.2721, 0.1764, 0.8585], ["O", "4e", 0.45, 0.1242, 0.6613], ["N", "4e", 0.3919, 0.092, 0.3476], ["S", "4e", 0.173, 0.2037, 0.2766], ["S", "4e", 0.3628, 0.54, 0.7446], ["Cl", "4e", 0.3503, 0.6633, 0.0501]], "relaxed_in": "r²SCAN+rVV10", "starting_structure": "a measured one from the Crystallography Open Database"}, "ground_state": {"method": "r²SCAN+rVV10", "program": "dft", "energy_above_hull_meV_per_atom": 374, "band_gap_eV": 4.11, "magnetic_order": "none"}, "notes_on_the_results": {"notes": ["The valence bands are as high at the zone-boundary point k = (0.5, 0.5, −0.5), to within 0.01 eV.", "Spin–orbit coupling doesn't change the gap in r²SCAN on this structure, and so is taken not to change HSE06's.", "The remaining notes are on the crystal's structure and ground state.", "Its volume ends 5% smaller than in the measured structure from which it began. The calculation leaves out thermal and zero-point expansion."]}, "run_times": {"this_property": ["HSE06 single point with band energies (64 atoms, 8 k-points, bands at 5 k-points): 48 s on 32 vCPUs (AMD EPYC).", "r²SCAN single point, 2 runs (64 atoms): 11 s (16 k-points) and 22 s (60 k-points) on 16 vCPUs.", "r²SCAN single point with band energies (64 atoms, 16 k-points, bands at 61 k-points): 4 s on one H100 GPU.", "r²SCAN single point with band energies, 2 runs (64 atoms, 16 k-points): 25 s (bands at 20 k-points) and 35 s (bands at 31 k-points) on 4 vCPUs (AMD EPYC 9R45).", "r²SCAN+SOC single point with band energies (64 atoms, 16 k-points, with a search for the band edges over many further k-points): 47 s on 16 vCPUs (Intel Xeon).", "Together these used 51 vCPU-minutes and 4 s of an H100.", "Of these, the runs added for a study of the band edges with spin–orbit coupling (methods run: r²SCAN, r²SCAN+SOC) used 25 vCPU-minutes and 4 s of an H100.", "A calculation may also rest on runs that weren't added for it."]}}